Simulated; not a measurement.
{"material": "amorphous Si₀.₈Ti₀.₂O₁.₇₁N₀.₁₉ on GaN", "family": "amorphous insulators on GaN and silicon carbide", "design": {"channel": "GaN", "host": "Si", "guest": "Ti", "share": 0.2, "nitrogen": 0.1}, "what": "one periodic stack of amorphous Si₀.₈Ti₀.₂O₁.₇₁N₀.₁₉ and GaN(0001), with two interfaces", "formula": "Ga120Ti8H18N128O77Si32", "method": "Quenched from the melt with the learned potential PET-MAD, and partly relaxed in r²SCAN with the channel's inner planes held. The barriers use this stack's line-up, HSE06 edges for the channel, and dielectric-dependent PBE0 edges for the vibrating glass. The channel is two mirrored halves, whose backs are capped with hydrogen and face each other across a gap.", "check_against_measurements": {"summary": "Barriers for holes were compared with 18 photoemission values from three groups, mostly of simple oxides on GaN. A change of insulator within one group's values was 0.63 eV off, against 1.03 eV for predicting no change, but among the metal oxides alone it was hardly better than predicting no change. Barriers for electrons failed the same check (1.6 eV off, no better than no change), and oxynitrides, the interface's own dipole and the other properties are unchecked.", "properties": {"barrier for holes": {"bar": "missed, with an error in a change of 0.63 eV, where 0.5 was allowed and predicting no change gives 1.03", "least_change_taken_as_resolved": "0.65 eV"}}, "failed": {"barrier for electrons": "an error in a change of 1.63 eV, against a bar of 0.50 and 1.60 for predicting no change"}}, "known_limit": "Against 12 measured cases on GaN and SiC, ten of this method's conduction edges were within about 0.8 eV, as often high as low. MgO's was about 3 eV too low, and that of an oxide of Al and Ti 1.5 eV too high. So a change in the barrier for electrons between insulators was no better than predicting none.", "caveats": ["By our own rule, a cell is partly crystallised if its cations' strongest Bragg peak is over half a perfect crystal's. Glassy ones have 0.15 to 0.4 of it, and some lie between.", "The hybrid's gaps of these glasses can miss those of real films by about 2 eV either way. Silica's is 9.9 eV against a measured 8.9 (Afanas'ev and Stesmans, 2000), and MgO's barriers on GaN are 2.3 eV for holes and 0.1 for electrons, against a measured 1.2 and 2.8 (Supardan and colleagues, 2019)."], "against_photoemission": "This very pair wasn't compared. In the check's SiO₂ on GaN, the barrier for holes is within 0.1 eV of the median of 2 series of measurements (whose values span 1.2 eV). Nitrogen moves the valence edge, and this design may miss by another amount.", "quench_ps": 13.8, "partly_crystallised": false, "strongest_bragg_peak_of_the_cations": 0.224, "barriers_ev": {"electrons": 2.625, "holes": 1.096}, "r2scan_gap_at_one_k_point_ev": 1.037, "largest_force_left_ev_angstrom": 0.055, "structure_from_learned_potential": {"lattice_angstrom": [[9.567, 5.524, 0.0], [-9.567, 5.524, 0.0], [0.0, 0.0, 45.917]], "sites_fractional": [["Ga", 0.009, 0.5066, 0.6137], ["Ga", 0.1755, 0.8355, 0.6071], ["Ga", 0.0037, 0.996, 0.6121], ["Ga", 0.1815, 0.3309, 0.6141], ["Ga", 0.3377, 0.6675, 0.6114], ["Ga", 0.3369, 0.1684, 0.6092], ["Ga", 0.5066, 0.4997, 0.6152], ["Ga", 0.6731, 0.8424, 0.6097], ["Ga", 0.4999, 0.0035, 0.6098], ["Ga", 0.665, 0.3345, 0.6042], ["Ga", 0.8416, 0.67, 0.6088], ["Ga", 0.8366, 0.1735, 0.6116], ["N", 0.1726, 0.6654, 0.5959], ["N", 0.3382, 0.0019, 0.595], ["N", 0.1662, 0.1613, 0.5966], ["N", 0.3429, 0.5037, 0.5988], ["N", 0.5048, 0.8363, 0.5974], ["N", 0.5026, 0.34, 0.5954], ["N", 0.6714, 0.6724, 0.5992], ["N", 0.8389, 0.0073, 0.5978], ["N", 0.6679, 0.1678, 0.5963], ["N", 0.8377, 0.4967, 0.5966], ["N", 0.0076, 0.835, 0.595], ["N", 0.0105, 0.3373, 0.6009], ["Ga", 0.1673, 0.6658, 0.554], ["Ga", 0.3338, 0.0004, 0.5533], ["Ga", 0.1658, 0.1657, 0.5547], ["Ga", 0.3348, 0.5002, 0.5557], ["Ga", 0.5, 0.833, 0.5544], ["Ga", 0.499, 0.3348, 0.5534], ["Ga", 0.6661, 0.6664, 0.5552], ["Ga", 0.8349, 0.0012, 0.5547], ["Ga", 0.6667, 0.1655, 0.5535], ["Ga", 0.8357, 0.5006, 0.5538], ["Ga", 0.0013, 0.8346, 0.5536], ["Ga", 0.0027, 0.3347, 0.5561], ["N", 0.0, 0.5, 0.5406], ["N", 0.1667, 0.8333, 0.5406], ["N", 0.0, 0.0, 0.5406], ["N", 0.1667, 0.3333, 0.5406], ["N", 0.3333, 0.6667, 0.5406], ["N", 0.3333, 0.1667, 0.5406], ["N", 0.5, 0.5, 0.5406], ["N", 0.6667, 0.8333, 0.5406], ["N", 0.5, 0.0, 0.5406], ["N", 0.6667, 0.3333, 0.5406], ["N", 0.8333, 0.6667, 0.5406], ["N", 0.8333, 0.1667, 0.5406], ["Ga", 0.0, 0.5, 0.4979], ["Ga", 0.1667, 0.8333, 0.4979], ["Ga", 0.0, 0.0, 0.4979], ["Ga", 0.1667, 0.3333, 0.4979], ["Ga", 0.3333, 0.6667, 0.4979], ["Ga", 0.3333, 0.1667, 0.4979], ["Ga", 0.5, 0.5, 0.4979], ["Ga", 0.6667, 0.8333, 0.4979], ["Ga", 0.5, 0.0, 0.4979], ["Ga", 0.6667, 0.3333, 0.4979], ["Ga", 0.8333, 0.6667, 0.4979], ["Ga", 0.8333, 0.1667, 0.4979], ["N", 0.1667, 0.6667, 0.484], ["N", 0.3333, 1.0, 0.484], ["N", 0.1667, 0.1667, 0.484], ["N", 0.3333, 0.5, 0.484], ["N", 0.5, 0.8333, 0.484], ["N", 0.5, 0.3333, 0.484], ["N", 0.6667, 0.6667, 0.484], ["N", 0.8333, 1.0, 0.484], ["N", 0.6667, 0.1667, 0.484], ["N", 0.8333, 0.5, 0.484], ["N", 0.0, 0.8333, 0.484], ["N", 1.0, 0.3333, 0.484], ["Ga", 0.1667, 0.6667, 0.4414], ["Ga", 0.3333, 1.0, 0.4414], ["Ga", 0.1667, 0.1667, 0.4414], ["Ga", 0.3333, 0.5, 0.4414], ["Ga", 0.5, 0.8333, 0.4414], ["Ga", 0.5, 0.3333, 0.4414], ["Ga", 0.6667, 0.6667, 0.4414], ["Ga", 0.8333, 1.0, 0.4414], ["Ga", 0.6667, 0.1667, 0.4414], ["Ga", 0.8333, 0.5, 0.4414], ["Ga", 0.0, 0.8333, 0.4414], ["Ga", 1.0, 0.3333, 0.4414], ["N", 0.0, 0.5, 0.4274], ["N", 0.1667, 0.8333, 0.4274], ["N", 0.0, 0.0, 0.4274], ["N", 0.1667, 0.3333, 0.4274], ["N", 0.3333, 0.6667, 0.4274], ["N", 0.3333, 0.1667, 0.4274], ["N", 0.5, 0.5, 0.4274], ["N", 0.6667, 0.8333, 0.4274], ["N", 0.5, 0.0, 0.4274], ["N", 0.6667, 0.3333, 0.4274], ["N", 0.8333, 0.6667, 0.4274], ["N", 0.8333, 0.1667, 0.4274], ["Ga", 0.0, 0.5, 0.3848], ["Ga", 0.1667, 0.8333, 0.3848], ["Ga", 0.0, 0.0, 0.3848], ["Ga", 0.1667, 0.3333, 0.3848], ["Ga", 0.3333, 0.6667, 0.3848], ["Ga", 0.3333, 0.1667, 0.3848], ["Ga", 0.5, 0.5, 0.3848], ["Ga", 0.6667, 0.8333, 0.3848], ["Ga", 0.5, 0.0, 0.3848], ["Ga", 0.6667, 0.3333, 0.3848], ["Ga", 0.8333, 0.6667, 0.3848], ["Ga", 0.8333, 0.1667, 0.3848], ["N", 0.1667, 0.6667, 0.3709], ["N", 0.3333, 1.0, 0.3709], ["N", 0.1667, 0.1667, 0.3709], ["N", 0.3333, 0.5, 0.3709], ["N", 0.5, 0.8333, 0.3709], ["N", 0.5, 0.3333, 0.3709], ["N", 0.6667, 0.6667, 0.3709], ["N", 0.8333, 1.0, 0.3709], ["N", 0.6667, 0.1667, 0.3709], ["N", 0.8333, 0.5, 0.3709], ["N", 0.0, 0.8333, 0.3709], ["N", 1.0, 0.3333, 0.3709], ["H", 0.3333, 1.0, 0.3486], ["H", 0.1667, 0.1667, 0.3486], ["H", 0.3333, 0.5, 0.3486], ["H", 0.5, 0.8333, 0.3486], ["H", 0.6667, 0.6667, 0.3486], ["H", 0.6667, 0.1667, 0.3486], ["H", 0.8333, 0.5, 0.3486], ["H", 0.0, 0.8333, 0.3486], ["H", 1.0, 0.3333, 0.3486], ["Ga", 0.9979, 0.5003, 0.0022], ["Ga", 0.1644, 0.8291, 0.9973], ["Ga", 0.9939, 0.998, 0.0003], ["Ga", 0.1617, 0.3289, 0.001], ["Ga", 0.3232, 0.6662, 0.9971], ["Ga", 0.3352, 0.1659, 0.999], ["Ga", 0.4985, 0.5026, 0.0043], ["Ga", 0.6623, 0.8365, 0.9984], ["Ga", 0.4751, 0.9771, 0.0005], ["Ga", 0.6593, 0.33, 0.0023], ["Ga", 0.8296, 0.6655, 0.0045], ["Ga", 0.824, 0.1705, 0.9968], ["N", 0.1605, 0.6648, 0.0146], ["N", 0.3227, 0.9984, 0.0145], ["N", 0.1659, 0.1644, 0.0129], ["N", 0.3276, 0.4976, 0.0137], ["N", 0.4951, 0.824, 0.0146], ["N", 0.496, 0.3319, 0.0151], ["N", 0.6665, 0.6737, 0.0152], ["N", 0.8286, 0.0058, 0.0124], ["N", 0.6507, 0.1559, 0.0119], ["N", 0.8265, 0.496, 0.0155], ["N", 0.9971, 0.8326, 0.0143], ["N", 0.9948, 0.329, 0.0135], ["Ga", 0.1672, 0.6677, 0.0564], ["Ga", 0.3316, 0.9995, 0.0565], ["Ga", 0.1673, 0.1663, 0.0561], ["Ga", 0.3319, 0.5005, 0.0564], ["Ga", 0.4994, 0.8314, 0.0564], ["Ga", 0.4991, 0.3322, 0.0573], ["Ga", 0.667, 0.669, 0.0574], ["Ga", 0.8322, 0.0008, 0.0555], ["Ga", 0.6646, 0.1641, 0.0558], ["Ga", 0.833, 0.4995, 0.0577], ["Ga", 0.0015, 0.8342, 0.0566], ["Ga", 0.9991, 0.3321, 0.0564], ["N", 0.0, 0.5, 0.0705], ["N", 0.1667, 0.8333, 0.0705], ["N", 0.0, 0.0, 0.0705], ["N", 0.1667, 0.3333, 0.0705], ["N", 0.3333, 0.6667, 0.0705], ["N", 0.3333, 0.1667, 0.0705], ["N", 0.5, 0.5, 0.0705], ["N", 0.6667, 0.8333, 0.0705], ["N", 0.5, 0.0, 0.0705], ["N", 0.6667, 0.3333, 0.0705], ["N", 0.8333, 0.6667, 0.0705], ["N", 0.8333, 0.1667, 0.0705], ["Ga", 0.0, 0.5, 0.1131], ["Ga", 0.1667, 0.8333, 0.1131], ["Ga", 0.0, 0.0, 0.1131], ["Ga", 0.1667, 0.3333, 0.1131], ["Ga", 0.3333, 0.6667, 0.1131], ["Ga", 0.3333, 0.1667, 0.1131], ["Ga", 0.5, 0.5, 0.1131], ["Ga", 0.6667, 0.8333, 0.1131], ["Ga", 0.5, 0.0, 0.1131], ["Ga", 0.6667, 0.3333, 0.1131], ["Ga", 0.8333, 0.6667, 0.1131], ["Ga", 0.8333, 0.1667, 0.1131], ["N", 0.1667, 0.6667, 0.1271], ["N", 0.3333, 1.0, 0.1271], ["N", 0.1667, 0.1667, 0.1271], ["N", 0.3333, 0.5, 0.1271], ["N", 0.5, 0.8333, 0.1271], ["N", 0.5, 0.3333, 0.1271], ["N", 0.6667, 0.6667, 0.1271], ["N", 0.8333, 1.0, 0.1271], ["N", 0.6667, 0.1667, 0.1271], ["N", 0.8333, 0.5, 0.1271], ["N", 0.0, 0.8333, 0.1271], ["N", 1.0, 0.3333, 0.1271], ["Ga", 0.1667, 0.6667, 0.1697], ["Ga", 0.3333, 1.0, 0.1697], ["Ga", 0.1667, 0.1667, 0.1697], ["Ga", 0.3333, 0.5, 0.1697], ["Ga", 0.5, 0.8333, 0.1697], ["Ga", 0.5, 0.3333, 0.1697], ["Ga", 0.6667, 0.6667, 0.1697], ["Ga", 0.8333, 1.0, 0.1697], ["Ga", 0.6667, 0.1667, 0.1697], ["Ga", 0.8333, 0.5, 0.1697], ["Ga", 0.0, 0.8333, 0.1697], ["Ga", 1.0, 0.3333, 0.1697], ["N", 0.0, 0.5, 0.1836], ["N", 0.1667, 0.8333, 0.1836], ["N", 0.0, 0.0, 0.1836], ["N", 0.1667, 0.3333, 0.1836], ["N", 0.3333, 0.6667, 0.1836], ["N", 0.3333, 0.1667, 0.1836], ["N", 0.5, 0.5, 0.1836], ["N", 0.6667, 0.8333, 0.1836], ["N", 0.5, 0.0, 0.1836], ["N", 0.6667, 0.3333, 0.1836], ["N", 0.8333, 0.6667, 0.1836], ["N", 0.8333, 0.1667, 0.1836], ["Ga", 0.0, 0.5, 0.2263], ["Ga", 0.1667, 0.8333, 0.2263], ["Ga", 0.0, 0.0, 0.2263], ["Ga", 0.1667, 0.3333, 0.2263], ["Ga", 0.3333, 0.6667, 0.2263], ["Ga", 0.3333, 0.1667, 0.2263], ["Ga", 0.5, 0.5, 0.2263], ["Ga", 0.6667, 0.8333, 0.2263], ["Ga", 0.5, 0.0, 0.2263], ["Ga", 0.6667, 0.3333, 0.2263], ["Ga", 0.8333, 0.6667, 0.2263], ["Ga", 0.8333, 0.1667, 0.2263], ["N", 0.1667, 0.6667, 0.2402], ["N", 0.3333, 1.0, 0.2402], ["N", 0.1667, 0.1667, 0.2402], ["N", 0.3333, 0.5, 0.2402], ["N", 0.5, 0.8333, 0.2402], ["N", 0.5, 0.3333, 0.2402], ["N", 0.6667, 0.6667, 0.2402], ["N", 0.8333, 1.0, 0.2402], ["N", 0.6667, 0.1667, 0.2402], ["N", 0.8333, 0.5, 0.2402], ["N", 0.0, 0.8333, 0.2402], ["N", 1.0, 0.3333, 0.2402], ["H", 0.3333, 1.0, 0.2624], ["H", 0.1667, 0.1667, 0.2624], ["H", 0.3333, 0.5, 0.2624], ["H", 0.5, 0.8333, 0.2624], ["H", 0.6667, 0.6667, 0.2624], ["H", 0.6667, 0.1667, 0.2624], ["H", 0.8333, 0.5, 0.2624], ["H", 0.0, 0.8333, 0.2624], ["H", 1.0, 0.3333, 0.2624], ["O", 0.1388, 0.6694, 0.9091], ["Ti", 0.343, 0.2481, 0.6733], ["O", 0.5578, 0.479, 0.6525], ["N", 0.6315, 0.7151, 0.9094], ["O", 0.584, 0.1266, 0.8115], ["Si", 0.8458, 0.3794, 0.9471], ["O", 0.2569, 0.5677, 0.9613], ["Si", 0.6001, 0.8401, 0.9254], ["N", 0.7235, 0.1133, 0.7004], ["O", 0.3131, 0.9609, 0.9219], ["Si", 0.818, 0.4724, 0.715], ["O", 0.6429, 0.8602, 0.9594], ["O", 0.0918, 0.8056, 0.9583], ["N", 0.9292, 0.9491, 0.7036], ["Si", 0.5921, 0.0218, 0.7249], ["Si", 0.1763, 0.0131, 0.7817], ["Si", 0.5079, 0.5437, 0.9046], ["N", 0.9806, 0.9792, 0.9593], ["O", 0.8259, 0.0902, 0.7931], ["Si", 0.2316, 0.5166, 0.7812], ["O", 0.1436, 0.2855, 0.9563], ["N", 0.073, 0.6501, 0.8202], ["O", 0.546, 0.5912, 0.7628], ["Ti", 0.2805, 0.7939, 0.9332], ["O", 0.3407, 0.088, 0.792], ["O", 0.4012, 0.1744, 0.6453], ["Si", 0.9696, 0.5078, 0.8359], ["Ti", 0.9554, 0.2312, 0.8143], ["Si", 0.3334, 0.1138, 0.9282], ["O", 0.7129, 0.9341, 0.6558], ["Si", 0.0307, 0.6948, 0.6606], ["O", 0.3914, 0.1706, 0.9605], ["O", 0.2584, 0.3264, 0.7074], ["O", 0.1084, 0.4226, 0.9147], ["Si", 0.5313, 0.6453, 0.7942], ["O", 0.2596, 0.3165, 0.6478], ["O", 0.8868, 0.3534, 0.817], ["O", 0.5008, 0.9841, 0.6502], ["O", 0.0437, 0.5574, 0.6528], ["O", 0.9647, 0.5798, 0.7306], ["O", 0.496, 0.2805, 0.6977], ["O", 0.4498, 0.3057, 0.7512], ["O", 0.5129, 0.5468, 0.7051], ["O", 0.0103, 0.1858, 0.7358], ["O", 0.651, 0.2428, 0.8758], ["O", 0.5063, 0.3237, 0.8496], ["Ti", 0.843, 0.0582, 0.8817], ["Si", 0.0632, 0.1235, 0.9373], ["Si", 0.4146, 0.0245, 0.8135], ["O", 0.0411, 0.1909, 0.8451], ["O", 0.1219, 0.0381, 0.7506], ["O", 0.1177, 0.0791, 0.8066], ["Ti", 0.4228, 0.4477, 0.7377], ["O", 0.8885, 0.664, 0.6456], ["Si", 0.9778, 0.0248, 0.7372], ["O", 0.2379, 0.1401, 0.8612], ["O", 0.1927, 0.1198, 0.9228], ["O", 0.7647, 0.6197, 0.8754], ["O", 0.1001, 0.4487, 0.7221], ["O", 0.5055, 0.0971, 0.7346], ["O", 0.814, 0.6681, 0.9599], ["O", 0.7026, 0.3915, 0.9598], ["Si", 0.2234, 0.4452, 0.9386], ["Si", 0.4577, 0.4374, 0.8404], ["O", 0.9228, 0.8075, 0.9131], ["O", 0.4295, 0.2006, 0.9004], ["Si", 0.636, 0.0163, 0.6702], ["O", 0.979, 0.5019, 0.9631], ["O", 0.3545, 0.6895, 0.6521], ["O", 0.3712, 0.6094, 0.8009], ["O", 0.3399, 0.8392, 0.9728], ["Si", 0.7325, 0.9445, 0.7758], ["O", 0.0073, 0.2646, 0.683], ["Ti", 0.7288, 0.4329, 0.8845], ["O", 0.1066, 0.3766, 0.7973], ["Ti", 0.7102, 0.2384, 0.8395], ["O", 0.7099, 0.7315, 0.6724], ["N", 0.865, 0.4367, 0.9114], ["O", 0.8484, 0.9257, 0.7583], ["Ti", 0.3314, 0.8021, 0.6746], ["N", 0.1863, 0.6354, 0.7668], ["O", 0.123, 0.8479, 0.7807], ["Si", 0.5355, 0.2578, 0.7302], ["O", 0.3053, 0.3428, 0.8257], ["O", 0.0353, 0.4784, 0.8654], ["O", 0.7803, 0.1854, 0.6503], ["O", 0.6405, 0.8128, 0.7969], ["O", 0.8521, 0.3899, 0.6901], ["Si", 0.0406, 0.5087, 0.8998], ["O", 0.5398, 0.5108, 0.9658], ["Si", 0.3971, 0.1714, 0.8659], ["Si", 0.8256, 0.8933, 0.6726], ["O", 0.2251, 0.7099, 0.7062], ["O", 0.7981, 0.1419, 0.8505], ["O", 0.6097, 0.4724, 0.9162], ["O", 0.0413, 0.7899, 0.6889], ["O", 0.6937, 0.9809, 0.9056], ["O", 0.2127, 0.0701, 0.6872], ["O", 0.193, 0.8211, 0.648], ["O", 0.4361, 0.7911, 0.9208], ["Si", 0.178, 0.1862, 0.8342], ["O", 0.3939, 0.0428, 0.8486], ["O", 0.4541, 0.503, 0.8718], ["O", 0.9727, 0.1341, 0.9111], ["O", 0.3653, 0.4706, 0.9232], ["N", 0.9707, 0.9493, 0.6512], ["O", 0.8315, 0.8955, 0.8707], ["Si", 0.668, 0.5165, 0.9499], ["O", 0.508, 0.9024, 0.6979], ["O", 0.628, 0.9589, 0.7527], ["O", 0.2771, 0.4455, 0.7562], ["O", 0.8054, 0.4544, 0.8477], ["O", 0.8125, 0.2278, 0.9585], ["O", 0.3414, 0.8607, 0.8052], ["Si", 0.7889, 0.759, 0.891], ["Si", 0.1213, 0.5984, 0.7318], ["Si", 0.6316, 0.5702, 0.682], ["O", 0.7512, 0.5515, 0.6982], ["Si", 0.9621, 0.8226, 0.947], ["O", 0.7033, 0.3579, 0.7369], ["Si", 0.1078, 0.3115, 0.7129], ["Si", 0.1779, 0.7457, 0.7941], ["O", 0.564, 0.5609, 0.8196], ["Si", 0.0586, 0.9453, 0.6825], ["Si", 0.856, 0.2522, 0.6827]]}, "structure_after_r2scan": {"lattice_angstrom": [[9.567, 5.524, 0.0], [-9.567, 5.524, 0.0], [0.0, 0.0, 45.917]], "sites_fractional": [["Ga", 0.0092, 0.5069, 0.6139], ["Ga", 0.1754, 0.8358, 0.6075], ["Ga", 0.0031, 0.9957, 0.6122], ["Ga", 0.1829, 0.3315, 0.6143], ["Ga", 0.3382, 0.6679, 0.6114], ["Ga", 0.3376, 0.1694, 0.61], ["Ga", 0.5062, 0.4989, 0.6153], ["Ga", 0.673, 0.8425, 0.6103], ["Ga", 0.5001, 0.0037, 0.6101], ["Ga", 0.6643, 0.3346, 0.6059], ["Ga", 0.8413, 0.6695, 0.6092], ["Ga", 0.8365, 0.1738, 0.6118], ["N", 0.1729, 0.666, 0.5961], ["N", 0.3382, 0.0021, 0.5953], ["N", 0.1668, 0.1614, 0.5968], ["N", 0.3433, 0.5042, 0.5986], ["N", 0.5051, 0.8369, 0.5974], ["N", 0.5028, 0.34, 0.5955], ["N", 0.672, 0.673, 0.5992], ["N", 0.8386, 0.0076, 0.5978], ["N", 0.6681, 0.1686, 0.5965], ["N", 0.8374, 0.4962, 0.5969], ["N", 0.0075, 0.8348, 0.5951], ["N", 0.0109, 0.3376, 0.601], ["Ga", 0.1674, 0.666, 0.5543], ["Ga", 0.3339, 0.0005, 0.5537], ["Ga", 0.1661, 0.1657, 0.5549], ["Ga", 0.335, 0.5004, 0.5558], ["Ga", 0.5002, 0.8331, 0.5546], ["Ga", 0.4993, 0.3347, 0.5537], ["Ga", 0.6662, 0.6667, 0.5555], ["Ga", 0.8348, 0.0012, 0.5549], ["Ga", 0.6666, 0.166, 0.5539], ["Ga", 0.8352, 0.5001, 0.5543], ["Ga", 0.0014, 0.8345, 0.5538], ["Ga", 0.0029, 0.3348, 0.5563], ["N", 0.0, 0.5, 0.5406], ["N", 0.1667, 0.8333, 0.5406], ["N", 0.0, 0.0, 0.5406], ["N", 0.1667, 0.3333, 0.5406], ["N", 0.3333, 0.6667, 0.5406], ["N", 0.3333, 0.1667, 0.5406], ["N", 0.5, 0.5, 0.5406], ["N", 0.6667, 0.8333, 0.5406], ["N", 0.5, 0.0, 0.5406], ["N", 0.6667, 0.3333, 0.5406], ["N", 0.8333, 0.6667, 0.5406], ["N", 0.8333, 0.1667, 0.5406], ["Ga", 0.0, 0.5, 0.4979], ["Ga", 0.1667, 0.8333, 0.4979], ["Ga", 0.0, 0.0, 0.4979], ["Ga", 0.1667, 0.3333, 0.4979], ["Ga", 0.3333, 0.6667, 0.4979], ["Ga", 0.3333, 0.1667, 0.4979], ["Ga", 0.5, 0.5, 0.4979], ["Ga", 0.6667, 0.8333, 0.4979], ["Ga", 0.5, 0.0, 0.4979], ["Ga", 0.6667, 0.3333, 0.4979], ["Ga", 0.8333, 0.6667, 0.4979], ["Ga", 0.8333, 0.1667, 0.4979], ["N", 0.1667, 0.6667, 0.484], ["N", 0.3333, 1.0, 0.484], ["N", 0.1667, 0.1667, 0.484], ["N", 0.3333, 0.5, 0.484], ["N", 0.5, 0.8333, 0.484], ["N", 0.5, 0.3333, 0.484], ["N", 0.6667, 0.6667, 0.484], ["N", 0.8333, 1.0, 0.484], ["N", 0.6667, 0.1667, 0.484], ["N", 0.8333, 0.5, 0.484], ["N", 0.0, 0.8333, 0.484], ["N", 1.0, 0.3333, 0.484], ["Ga", 0.1667, 0.6667, 0.4414], ["Ga", 0.3333, 1.0, 0.4414], ["Ga", 0.1667, 0.1667, 0.4414], ["Ga", 0.3333, 0.5, 0.4414], ["Ga", 0.5, 0.8333, 0.4414], ["Ga", 0.5, 0.3333, 0.4414], ["Ga", 0.6667, 0.6667, 0.4414], ["Ga", 0.8333, 1.0, 0.4414], ["Ga", 0.6667, 0.1667, 0.4414], ["Ga", 0.8333, 0.5, 0.4414], ["Ga", 0.0, 0.8333, 0.4414], ["Ga", 1.0, 0.3333, 0.4414], ["N", 0.0, 0.5, 0.4274], ["N", 0.1667, 0.8333, 0.4274], ["N", 0.0, 0.0, 0.4274], ["N", 0.1667, 0.3333, 0.4274], ["N", 0.3333, 0.6667, 0.4274], ["N", 0.3333, 0.1667, 0.4274], ["N", 0.5, 0.5, 0.4274], ["N", 0.6667, 0.8333, 0.4274], ["N", 0.5, 0.0, 0.4274], ["N", 0.6667, 0.3333, 0.4274], ["N", 0.8333, 0.6667, 0.4274], ["N", 0.8333, 0.1667, 0.4274], ["Ga", 0.0, 0.5, 0.3848], ["Ga", 0.1667, 0.8333, 0.3848], ["Ga", 0.0, 0.0, 0.3848], ["Ga", 0.1667, 0.3333, 0.3848], ["Ga", 0.3333, 0.6667, 0.3848], ["Ga", 0.3333, 0.1667, 0.3848], ["Ga", 0.5, 0.5, 0.3848], ["Ga", 0.6667, 0.8333, 0.3848], ["Ga", 0.5, 0.0, 0.3848], ["Ga", 0.6667, 0.3333, 0.3848], ["Ga", 0.8333, 0.6667, 0.3848], ["Ga", 0.8333, 0.1667, 0.3848], ["N", 0.1667, 0.6667, 0.3709], ["N", 0.3333, 1.0, 0.3709], ["N", 0.1667, 0.1667, 0.3709], ["N", 0.3333, 0.5, 0.3709], ["N", 0.5, 0.8333, 0.3709], ["N", 0.5, 0.3333, 0.3709], ["N", 0.6667, 0.6667, 0.3709], ["N", 0.8333, 1.0, 0.3709], ["N", 0.6667, 0.1667, 0.3709], ["N", 0.8333, 0.5, 0.3709], ["N", 0.0, 0.8333, 0.3709], ["N", 1.0, 0.3333, 0.3709], ["H", 0.3333, 1.0, 0.3486], ["H", 0.1667, 0.1667, 0.3486], ["H", 0.3333, 0.5, 0.3486], ["H", 0.5, 0.8333, 0.3486], ["H", 0.6667, 0.6667, 0.3486], ["H", 0.6667, 0.1667, 0.3486], ["H", 0.8333, 0.5, 0.3486], ["H", 0.0, 0.8333, 0.3486], ["H", 1.0, 0.3333, 0.3486], ["Ga", 0.9974, 0.5001, 0.0019], ["Ga", 0.1644, 0.8291, 0.9971], ["Ga", 0.9936, 0.9978, 0.0001], ["Ga", 0.1617, 0.3294, 0.0007], ["Ga", 0.323, 0.6669, 0.9968], ["Ga", 0.335, 0.1656, 0.999], ["Ga", 0.4982, 0.5027, 0.0039], ["Ga", 0.6614, 0.8366, 0.9984], ["Ga", 0.4749, 0.9773, 0.0], ["Ga", 0.6589, 0.3301, 0.0018], ["Ga", 0.8291, 0.6655, 0.0041], ["Ga", 0.8237, 0.1705, 0.9967], ["N", 0.1602, 0.6648, 0.0144], ["N", 0.3225, 0.9979, 0.0146], ["N", 0.1658, 0.1648, 0.0128], ["N", 0.3276, 0.4975, 0.0137], ["N", 0.4945, 0.8244, 0.0147], ["N", 0.496, 0.3319, 0.015], ["N", 0.6664, 0.6739, 0.015], ["N", 0.8282, 0.0057, 0.0124], ["N", 0.6506, 0.1566, 0.0118], ["N", 0.8261, 0.4962, 0.0154], ["N", 0.9965, 0.8323, 0.0143], ["N", 0.9949, 0.3292, 0.0134], ["Ga", 0.167, 0.6676, 0.0562], ["Ga", 0.3315, 0.9994, 0.0564], ["Ga", 0.1672, 0.1664, 0.056], ["Ga", 0.3318, 0.5005, 0.0563], ["Ga", 0.4992, 0.8315, 0.0564], ["Ga", 0.4991, 0.3322, 0.0571], ["Ga", 0.667, 0.6691, 0.0572], ["Ga", 0.832, 0.0009, 0.0554], ["Ga", 0.6643, 0.1641, 0.0556], ["Ga", 0.8329, 0.4997, 0.0575], ["Ga", 0.0012, 0.834, 0.0565], ["Ga", 0.9991, 0.3322, 0.0562], ["N", 0.0, 0.5, 0.0705], ["N", 0.1667, 0.8333, 0.0705], ["N", 0.0, 0.0, 0.0705], ["N", 0.1667, 0.3333, 0.0705], ["N", 0.3333, 0.6667, 0.0705], ["N", 0.3333, 0.1667, 0.0705], ["N", 0.5, 0.5, 0.0705], ["N", 0.6667, 0.8333, 0.0705], ["N", 0.5, 0.0, 0.0705], ["N", 0.6667, 0.3333, 0.0705], ["N", 0.8333, 0.6667, 0.0705], ["N", 0.8333, 0.1667, 0.0705], ["Ga", 0.0, 0.5, 0.1131], ["Ga", 0.1667, 0.8333, 0.1131], ["Ga", 0.0, 0.0, 0.1131], ["Ga", 0.1667, 0.3333, 0.1131], ["Ga", 0.3333, 0.6667, 0.1131], ["Ga", 0.3333, 0.1667, 0.1131], ["Ga", 0.5, 0.5, 0.1131], ["Ga", 0.6667, 0.8333, 0.1131], ["Ga", 0.5, 0.0, 0.1131], ["Ga", 0.6667, 0.3333, 0.1131], ["Ga", 0.8333, 0.6667, 0.1131], ["Ga", 0.8333, 0.1667, 0.1131], ["N", 0.1667, 0.6667, 0.1271], ["N", 0.3333, 1.0, 0.1271], ["N", 0.1667, 0.1667, 0.1271], ["N", 0.3333, 0.5, 0.1271], ["N", 0.5, 0.8333, 0.1271], ["N", 0.5, 0.3333, 0.1271], ["N", 0.6667, 0.6667, 0.1271], ["N", 0.8333, 1.0, 0.1271], ["N", 0.6667, 0.1667, 0.1271], ["N", 0.8333, 0.5, 0.1271], ["N", 0.0, 0.8333, 0.1271], ["N", 1.0, 0.3333, 0.1271], ["Ga", 0.1667, 0.6667, 0.1697], ["Ga", 0.3333, 1.0, 0.1697], ["Ga", 0.1667, 0.1667, 0.1697], ["Ga", 0.3333, 0.5, 0.1697], ["Ga", 0.5, 0.8333, 0.1697], ["Ga", 0.5, 0.3333, 0.1697], ["Ga", 0.6667, 0.6667, 0.1697], ["Ga", 0.8333, 1.0, 0.1697], ["Ga", 0.6667, 0.1667, 0.1697], ["Ga", 0.8333, 0.5, 0.1697], ["Ga", 0.0, 0.8333, 0.1697], ["Ga", 1.0, 0.3333, 0.1697], ["N", 0.0, 0.5, 0.1836], ["N", 0.1667, 0.8333, 0.1836], ["N", 0.0, 0.0, 0.1836], ["N", 0.1667, 0.3333, 0.1836], ["N", 0.3333, 0.6667, 0.1836], ["N", 0.3333, 0.1667, 0.1836], ["N", 0.5, 0.5, 0.1836], ["N", 0.6667, 0.8333, 0.1836], ["N", 0.5, 0.0, 0.1836], ["N", 0.6667, 0.3333, 0.1836], ["N", 0.8333, 0.6667, 0.1836], ["N", 0.8333, 0.1667, 0.1836], ["Ga", 0.0, 0.5, 0.2263], ["Ga", 0.1667, 0.8333, 0.2263], ["Ga", 0.0, 0.0, 0.2263], ["Ga", 0.1667, 0.3333, 0.2263], ["Ga", 0.3333, 0.6667, 0.2263], ["Ga", 0.3333, 0.1667, 0.2263], ["Ga", 0.5, 0.5, 0.2263], ["Ga", 0.6667, 0.8333, 0.2263], ["Ga", 0.5, 0.0, 0.2263], ["Ga", 0.6667, 0.3333, 0.2263], ["Ga", 0.8333, 0.6667, 0.2263], ["Ga", 0.8333, 0.1667, 0.2263], ["N", 0.1667, 0.6667, 0.2402], ["N", 0.3333, 1.0, 0.2402], ["N", 0.1667, 0.1667, 0.2402], ["N", 0.3333, 0.5, 0.2402], ["N", 0.5, 0.8333, 0.2402], ["N", 0.5, 0.3333, 0.2402], ["N", 0.6667, 0.6667, 0.2402], ["N", 0.8333, 1.0, 0.2402], ["N", 0.6667, 0.1667, 0.2402], ["N", 0.8333, 0.5, 0.2402], ["N", 0.0, 0.8333, 0.2402], ["N", 1.0, 0.3333, 0.2402], ["H", 0.3333, 1.0, 0.2624], ["H", 0.1667, 0.1667, 0.2624], ["H", 0.3333, 0.5, 0.2624], ["H", 0.5, 0.8333, 0.2624], ["H", 0.6667, 0.6667, 0.2624], ["H", 0.6667, 0.1667, 0.2624], ["H", 0.8333, 0.5, 0.2624], ["H", 0.0, 0.8333, 0.2624], ["H", 1.0, 0.3333, 0.2624], ["O", 0.1363, 0.668, 0.9093], ["Ti", 0.3437, 0.2475, 0.674], ["O", 0.568, 0.4826, 0.6518], ["N", 0.6311, 0.7138, 0.9097], ["O", 0.5832, 0.1227, 0.8113], ["Si", 0.8445, 0.3787, 0.9467], ["O", 0.2555, 0.5655, 0.9613], ["Si", 0.5982, 0.838, 0.9254], ["N", 0.7241, 0.1135, 0.7006], ["O", 0.3105, 0.9596, 0.9215], ["Si", 0.8173, 0.4725, 0.7151], ["O", 0.6397, 0.859, 0.9595], ["O", 0.0904, 0.8055, 0.9584], ["N", 0.9314, 0.9513, 0.7038], ["Si", 0.5929, 0.022, 0.7251], ["Si", 0.1758, 0.0116, 0.7819], ["Si", 0.5065, 0.5428, 0.9043], ["N", 0.98, 0.9788, 0.9591], ["O", 0.8239, 0.0893, 0.7931], ["Si", 0.2323, 0.516, 0.7808], ["O", 0.1428, 0.2849, 0.9562], ["N", 0.071, 0.6452, 0.8193], ["O", 0.5454, 0.5906, 0.7621], ["Ti", 0.2798, 0.7932, 0.9328], ["O", 0.3401, 0.0868, 0.7924], ["O", 0.4064, 0.1767, 0.6457], ["Si", 0.9682, 0.505, 0.8356], ["Ti", 0.9588, 0.2297, 0.814], ["Si", 0.333, 0.113, 0.9282], ["O", 0.7138, 0.9351, 0.6559], ["Si", 0.0338, 0.6961, 0.6609], ["O", 0.3898, 0.1671, 0.9607], ["O", 0.256, 0.3222, 0.707], ["O", 0.1068, 0.422, 0.9147], ["Si", 0.5314, 0.6434, 0.7938], ["O", 0.2672, 0.3201, 0.6473], ["O", 0.8871, 0.3493, 0.8174], ["O", 0.5018, 0.9838, 0.6502], ["O", 0.0447, 0.5575, 0.653], ["O", 0.9655, 0.5792, 0.7302], ["O", 0.4972, 0.2813, 0.698], ["O", 0.4502, 0.3057, 0.7514], ["O", 0.508, 0.5439, 0.7038], ["O", 0.009, 0.1855, 0.736], ["O", 0.6491, 0.2402, 0.8754], ["O", 0.5086, 0.326, 0.8506], ["Ti", 0.8397, 0.0558, 0.8822], ["Si", 0.0627, 0.1233, 0.9371], ["Si", 0.4134, 0.0221, 0.8136], ["O", 0.0446, 0.1936, 0.8451], ["O", 0.1229, 0.0393, 0.7508], ["O", 0.1161, 0.0759, 0.807], ["Ti", 0.4228, 0.4471, 0.7374], ["O", 0.8924, 0.6667, 0.6457], ["Si", 0.9784, 0.025, 0.7376], ["O", 0.2399, 0.1396, 0.8614], ["O", 0.193, 0.1204, 0.9228], ["O", 0.7622, 0.6182, 0.8751], ["O", 0.1003, 0.4485, 0.7215], ["O", 0.5055, 0.0966, 0.7347], ["O", 0.8131, 0.6678, 0.9597], ["O", 0.7017, 0.3911, 0.9596], ["Si", 0.2222, 0.4444, 0.9383], ["Si", 0.4581, 0.4371, 0.8403], ["O", 0.9226, 0.8062, 0.9128], ["O", 0.4309, 0.2002, 0.9008], ["Si", 0.6367, 0.0171, 0.6704], ["O", 0.9771, 0.5012, 0.9629], ["O", 0.3581, 0.6891, 0.6519], ["O", 0.3715, 0.6073, 0.8006], ["O", 0.34, 0.8393, 0.9724], ["Si", 0.7324, 0.9431, 0.7759], ["O", 0.0062, 0.2643, 0.6829], ["Ti", 0.7264, 0.4306, 0.8836], ["O", 0.1082, 0.3762, 0.797], ["Ti", 0.7105, 0.2334, 0.8392], ["O", 0.7108, 0.7335, 0.6729], ["N", 0.8631, 0.4353, 0.9111], ["O", 0.8493, 0.9253, 0.7586], ["Ti", 0.334, 0.8006, 0.6746], ["N", 0.1881, 0.6352, 0.7663], ["O", 0.1222, 0.8467, 0.7806], ["Si", 0.536, 0.2576, 0.7306], ["O", 0.3073, 0.3395, 0.8253], ["O", 0.0346, 0.4779, 0.8653], ["O", 0.7799, 0.1861, 0.6505], ["O", 0.64, 0.8109, 0.7968], ["O", 0.8485, 0.3901, 0.6896], ["Si", 0.0385, 0.5076, 0.8997], ["O", 0.5399, 0.5095, 0.9657], ["Si", 0.3994, 0.1714, 0.8662], ["Si", 0.8271, 0.8949, 0.6729], ["O", 0.2245, 0.7092, 0.7057], ["O", 0.7974, 0.1376, 0.8508], ["O", 0.6071, 0.4702, 0.9159], ["O", 0.0429, 0.7909, 0.6891], ["O", 0.6912, 0.9802, 0.9062], ["O", 0.2147, 0.0696, 0.6867], ["O", 0.196, 0.8214, 0.6482], ["O", 0.4339, 0.7877, 0.9207], ["Si", 0.1793, 0.1847, 0.8344], ["O", 0.3953, 0.0426, 0.8487], ["O", 0.453, 0.5047, 0.8714], ["O", 0.9724, 0.1347, 0.9111], ["O", 0.3641, 0.4692, 0.923], ["N", 0.9715, 0.9508, 0.6514], ["O", 0.8305, 0.895, 0.871], ["Si", 0.6672, 0.5159, 0.9494], ["O", 0.5092, 0.9032, 0.698], ["O", 0.6278, 0.9567, 0.7526], ["O", 0.2758, 0.4435, 0.7556], ["O", 0.8036, 0.4519, 0.8473], ["O", 0.8121, 0.2277, 0.9586], ["O", 0.3397, 0.8584, 0.8053], ["Si", 0.7878, 0.7574, 0.8909], ["Si", 0.1219, 0.5976, 0.7315], ["Si", 0.6322, 0.5712, 0.682], ["O", 0.7501, 0.5527, 0.6989], ["Si", 0.9612, 0.8223, 0.9467], ["O", 0.704, 0.357, 0.7371], ["Si", 0.1067, 0.31, 0.7129], ["Si", 0.1768, 0.7437, 0.7938], ["O", 0.5642, 0.5583, 0.819], ["Si", 0.0594, 0.9458, 0.6826], ["Si", 0.8555, 0.2531, 0.6828]]}, "definitions": "The barrier for holes is the channel's valence edge less the insulator's, and that for electrons is the insulator's conduction edge less the channel's. By our own rule, the glass's valence edge passes over one filled level for every 20 anions, which in oxides usually puts it 0.2 to 0.7 eV under the highest, and with nitrogen can put it further. Its conduction edge passes over up to as many empty levels that are spread over fewer than ten atoms.", "run_times": ["r²SCAN and HSE06 on the channel's crystal (4 atoms): 11 s on 16 vCPUs (Intel Xeon).", "melt, quench and vibrations of the glass with PET-MAD, 6 runs (116 atoms): 2,561 to 2,648 s each on 4 vCPUs (AMD EPYC).", "r²SCAN relaxation of the glass in the DFT code, 6 runs (116 atoms): 139 to 370 s each on 16 vCPUs (Intel Xeon).", "levels of the glass in the DFT code, once with HSE06 and twice with dielectric-dependent PBE0, 6 runs (116 atoms): 276 to 743 s each on 16 vCPUs (Intel Xeon).", "melt and quench of the insulator on the channel with PET-MAD, 10 runs (293 atoms): 1,291 to 1,917 s each on 16 vCPUs (AMD EPYC).", "r²SCAN relaxation of the stack in the DFT code, 10 runs (383 atoms): 538 to 1,425 s each on 16 vCPUs (Intel Xeon)."]}